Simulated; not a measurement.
{"formula": "CaCoGa2", "space_group": "R-3m", "property": "relaxed structure and formation energy", "method": {"name": "r²SCAN", "program": "dft", "known_error": "On magnetic metals in our tests, it missed measured formation enthalpies by 0.08 eV per atom and volumes by 2% on average. Its competing phases and elements may have used any of our builds. Put on one zero, their energies agreed within 0.13 meV per atom in nine of ten, but about one magnetic run in fifty ended in another state."}, "notes": ["A learned potential took the relaxation's first steps, and DFT finished it. No distortion of lower symmetry was looked for, except any that an order of spins or orbitals brings, so the crystal may be unstable against one.", "The hull is built from a list of measured and predicted phases of these elements, in the same method. Most of those were relaxed by a learned potential and then loosely by DFT, which in a few left the potential's cell as it was.", "In our tests the cohesive energies of 22 transition metals missed by 0.4 eV per atom on average, and a compound carries its elements' errors in proportion.", "The states at the Fermi level are averaged over about 0.1 eV.", "The formation energy is relative to fcc Ca, ferromagnetic fcc Co (lower in r²SCAN than its usual form) and α-Ga.", "r²SCAN puts the magnetic metals Cr, Fe and Co too low in energy beside many of their compounds, so one that has been made can seem unstable, most of all where that element is among its competing phases. In our tests, the formation energies of CoSb, Co₂P, Zr₂Co, HfCo₂, FeGe, FeSi and Cr₃Si lay about 0.1 to 0.2 eV per atom above measured ones, but those of Pt's alloys with Cr or Fe (CrPt₃, FePt, FePt₃ and Fe₃Pt) lay about as far below.", "A non-collinear magnetic order, of which none was calculated, may be lower."], "caution": "Some of these results are doubtful; see the notes after them.", "values": {"formation_energy_eV_per_atom": -0.306, "energy_above_hull_meV_per_atom": 145, "cohesive_energy_eV_per_atom": 3.43, "band_gap_eV": 0.0, "states_at_fermi_level_per_eV_per_atom": 0.36, "unenhanced_sommerfeld_coefficient_mJ_per_K2_per_mol_of_atoms": 0.84, "density_g_per_cm3": 5.24, "volume_Å3_per_atom": 18.9, "magnetic_order": "antiferromagnetic", "kind_of_order_is_decided_in_this_method": true, "net_moment_μB_per_formula_unit": 0.0, "dimensions_of_bonding": 3, "is_polar": false, "nearest_neighbours_Å": {"Co–Ga": 2.42, "Ca–Ga": 3.12}, "neighbours": {"Ca": "8 Ga (6 at 3.12 and 2 at 3.20 Å) and 6 Co at 3.53 Å", "Co": "6 Ga at 2.42 Å and 6 Ca at 3.53 Å [distorted icosahedron]", "Ga": "3 Co at 2.42 Å, 3 Ga at 2.62 Å and 4 Ca (3 at 3.12 and 1 at 3.20 Å)"}, "lowest_mixture_of_other_formulas": [{"formula": "CaGa2", "space_group": "P6_3/mmc", "share_of_atoms": 0.75, "formation_energy_eV_per_atom": -0.601, "structure_is_from": "the Materials Project"}, {"formula": "Co", "share_of_atoms": 0.25}], "energy_above_that_mixture_meV_per_atom": 145}, "structure": {"cell": {"a": 4.08, "c": 15.737}, "sites": [["Ca", "3a", 0, 0, 0], ["Co", "3b", 0, 0, 0.5], ["Ga", "6c", 0, 0, 0.2031]], "relaxed_in": "r²SCAN", "before_relaxation": {"source": "a calculated one from the Alexandria database", "space_group": "R-3m", "cell": {"a": 4.106, "c": 15.789}, "sites": [["Ca", "3a", 0, 0, 0], ["Co", "3b", 0, 0, 0.5], ["Ga", "6c", 0, 0, 0.2054]]}}, "notes_on_the_results": {"notes": ["Another structure of this formula, one built by analogy with a form of CaNiGa₂, in space group Cmcm, lies 18 meV per atom below the crystal. That structure has a formation energy of −0.324 eV per atom and 18.0 Å³ per atom, and is listed with 8 atoms in its primitive cell. On its own mesh of k-points, that structure's gap is zero in r²SCAN.", "Only some starts reach its moments, and DFT often gives such a metal moments that the real one lacks, so this one's may not be real."]}, "run_times": {"relaxation_and_ground_state": ["The learned potential PET-OMat, first guess at the structure, which DFT may not use (4 atoms): 8 s on 4 vCPUs (AMD EPYC).", "r²SCAN single point, 9 runs: from 6 s (4 atoms, 500 k-points, light settings) to 15 s (8 atoms, 392 k-points, spin-polarised, light settings) on 4 vCPUs (Intel Xeon), summing to 87 s.", "r²SCAN single point, 5 runs (spin-polarised): from 11 s (8 atoms, 250 k-points, light settings) to 55 s (16 atoms, 1,000 k-points) on 16 vCPUs, summing to 3.0 min.", "r²SCAN relaxation, 2 runs (4 atoms, 675 k-points, 5 steps): 13 to 14 s each on 4 vCPUs (Intel Xeon).", "r²SCAN relaxation, 5 runs: from 9 s (4 atoms, 3,584 k-points, 6 steps) to 4.7 min (16 atoms, 1,000 k-points, spin-polarised, 4 steps) on 16 vCPUs, summing to 5.8 min.", "r²SCAN single point with band energies (8 atoms, 2,000 k-points, bands at 416 k-points, spin-polarised): 63 s on 16 vCPUs (Intel Xeon).", "Together these used 2.8 vCPU-hours."]}}